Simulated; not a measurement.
{"formula": "Ni3Si0.5Fe0.5", "space_group": "Pm-3m", "property": "random alloy", "of": {"alloy": "Ni3Si1-xFex", "x": 0.5}, "method": {"name": "r²SCAN on a special quasirandom cell of 64 atoms, at 0 K and without the entropy of mixing", "program": "The DFT code, and icet 4.0 for the arrangement", "known_error": "We have no test on such alloys, and in our tests on eight alloys of two metals, the mixing energy missed the measured or fitted one by 17 meV per atom on average, and by 48 in Cu–Au."}, "notes": ["In our tests on metals, r²SCAN made strong magnets' moments 14% too large on average, and gave moments to many that have no magnetic order, which can also shift a mixing energy.", "The distances are means over each shared site's 12 nearest atoms.", "r²SCAN puts the magnetic metals Cr, Fe and Co too low in energy beside many of their compounds, so one that has been made can seem unstable, most of all where that element is among its competing phases. In our tests, the formation energies of CoSb, Co₂P, Zr₂Co, HfCo₂, FeGe, FeSi and Cr₃Si lay about 0.1 to 0.2 eV per atom above measured ones, but those of Pt's alloys with Cr or Fe (CrPt₃, FePt, FePt₃ and Fe₃Pt) lay about as far below."], "values": {"mixing_energy_meV_per_atom": 22.4, "interaction_parameter_eV_per_shared_site": 0.359, "formation_energy_eV_per_atom": -0.261, "net_spin_moment_μB_per_atom": 0.76, "mean_sizes_of_spin_moments_in_atomic_spheres_μB": {"Ni": 0.54, "Fe": 3.22}, "density_g_per_cm3": 8.51, "volume_Å3_per_atom": 10.64, "volume_above_vegards_law_percent": 0.2, "mean_nearest_neighbour_distances_Å": {"Ni–Si": 2.46, "Ni–Fe": 2.48}}, "structure": {"cell": {"a": 3.491}, "sites": [["Ni", "3c", 0, 0.5, 0.5], [{"Si": 0.5, "Fe": 0.5}, "1a", 0, 0, 0]], "relaxed_in": "r²SCAN", "starting_structure": "one between the relaxed Ni3Si and FeNi3, both begun in the structure of Ni3Si, which is a calculated one from the Materials Project"}, "ground_state": {"method": "r²SCAN", "program": "dft", "energy_above_hull_meV_per_atom": 22}, "notes_on_the_results": {"notes": ["The mixing energy takes the end members on the cell's own k-points, and would be 22.0 meV per atom with them on their usual meshes. In our tests on small cells of metals, the k-points left errors of up to 4 meV per atom in the mixing energy.", "The cell's spins were started in the ferromagnetic order that was found for FeNi3. No other start was tried, so a lower state may exist, and a real alloy's spins may be disordered. The mixing energy is taken from each end member's own lowest state, which for Ni3Si has no moments.", "The structure is the supercell's average, in Ni3Si's symmetry, and the atoms lie up to 0.02 Å from its sites. A learned potential took the relaxation's first steps, and DFT finished it.", "The formation energy is relative to ferromagnetic fcc Ni, ferromagnetic bcc Fe and diamond Si."]}, "run_times": {"this_property": ["r²SCAN single point, 5 runs (4 atoms): from 2 s (256 k-points, spin-polarised) to 8 s (686 k-points, spin-polarised, light settings) on 4 vCPUs, summing to 24 s.", "r²SCAN relaxation, 2 runs (4 atoms, 5 steps): 9 s (5,324 k-points) and 12 s (864 k-points, spin-polarised) on 4 vCPUs.", "r²SCAN single point with band energies (4 atoms, 11×11×11 k-mesh, bands at 190 k-points): 6 s on 4 vCPUs (AMD EPYC 9R45).", "The learned potential PET-OMat, first guess at the structure, which DFT may not use (4 atoms): 6 s on 4 vCPUs (AMD EPYC).", "r²SCAN single point, 12 runs: from 3 s (4 atoms, 256 k-points, spin-polarised) to 28 s (8 atoms, 980 k-points, spin-polarised) on 4 vCPUs (Intel Xeon), summing to 2.1 min.", "r²SCAN single point (64 atoms, 5×5×5 k-mesh, spin-polarised): 7.8 min on 16 vCPUs (Intel Xeon).", "r²SCAN relaxation (4 atoms, 864 k-points, spin-polarised, 4 steps): 6 s on 4 vCPUs (Intel Xeon).", "r²SCAN relaxation, 3 runs (spin-polarised): from 6 s (4 atoms, 5,324 k-points, 5 steps) to 19 min (64 atoms, 4×4×4 k-mesh, 5 steps) on 16 vCPUs, summing to 19 min.", "r²SCAN single point with band energies (4 atoms, 5,324 k-points, bands at 176 k-points, spin-polarised): 21 s on 4 vCPUs (Intel Xeon).", "The learned potential PET-OMat, relaxations of the shaken end members, with the choice of their supercell (64 atoms): 21 s on 4 vCPUs (AMD EPYC).", "icet and the learned potential PET-OMat, search for a special quasirandom structure, and its relaxation to start DFT from (64 atoms): 27 s on 4 vCPUs (AMD EPYC).", "Together these used 7.5 vCPU-hours.", "Its runs, timed or not, include those on its pure end members."]}}